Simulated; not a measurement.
{"formula": "CaMn3(P2O7)2", "space_group": "P2_1/c", "property": "orbital make-up of the electronic states", "method": {"name": "r²SCAN+U (U = 1.7 eV on Mn), with Löwdin's projections of the states", "program": "our DFT code", "known_error": "In our tests on eleven compounds of Cr to Ni, VASP's U, which acts on other orbitals than our DFT code's, gave the d states 1 to 9 points more of the valence edge, in one made the lowest empty state another band's, and moved the d states' centre up by up to 0.4 eV and the anion's p down by up to 0.6 in the five where those were compared, while another choice of orbitals often changes a share by 10 to 60% of itself."}, "notes": ["Our DFT code projects the states on free atoms' orbitals, made orthogonal by Löwdin's method, and our own script averages over energy, so counts and shares are approximate.", "A shell's centre is the mean energy of the middle 80% of its filled states, over all its element's atoms, and its marks are the means around their 10% and 90% points. Its count includes its share of the bonds, so a formally empty shell has one too.", "Energies are from the valence-band top, and states are counted down to −12 eV. A shell may have gaps between its marks, so its centre is a mean and needn't be a level. Weight in a distant band can pull a mark far out, and the centre too.", "The U lowers the filled states of the shell that it acts on and raises the empty ones, so these figures depend on its size.", "The shares of the highest filled and the lowest empty state are means over any states that are degenerate with them. Those within 0.3 eV can differ, since a flatter band nearby can outweigh that state.", "The empty d shell of Ca is projected on for the shares, and not for the counts.", "The d shell of Ca is wide enough to take in part of the neighbours' states, so its weight in the filled states can be too high.", "The remaining notes are on the crystal's structure and ground state.", "In our tests on oxides of divalent Mn or Ni, the gap in r²SCAN with a U was mostly too narrow, by up to 1.8 eV.", "r²SCAN+U can choose the wrong magnetic order, or give one to a crystal that really has none."], "caution": "Some of these results are doubtful; see the notes after them.", "values": {"filled_shells": {"Mn 3d": {"electrons_per_atom": 5.2, "centre_eV": -2.03, "lower_mark_eV": -4.9, "upper_mark_eV": -0.3}, "P 3p": {"electrons_per_atom": 1.1, "centre_eV": -6.49, "lower_mark_eV": -10.1, "upper_mark_eV": -3.4}, "O 2p": {"electrons_per_atom": 5.1, "centre_eV": -4.16, "lower_mark_eV": -7.7, "upper_mark_eV": -1.7}}, "shares_within_0.3_eV_of_the_valence_band_top_percent": {"Mn 3d": 57, "O 2p": 38, "P 3p": 1, "the rest": 4}, "shares_within_0.3_eV_of_the_conduction_band_bottom_percent": {"Mn 3d": 10, "O 2p": 3, "Ca 3d": 2, "P 3p": 1, "the rest": 84}, "shares_of_the_highest_filled_state_percent": {"Mn 3d": 56, "O 2p": 38, "P 3p": 1, "the rest": 4}, "shares_of_the_lowest_empty_state_percent": {"Mn 3d": 7, "Ca 3d": 2, "O 2p": 1, "P 3p": 1, "the rest": 90}, "other_spins_edge_below_the_valence_band_top_eV": 0.08, "other_spins_edge_above_the_conduction_band_bottom_eV": 0.19, "top_and_bottom_have_opposite_spins": true}, "structure": {"cell": {"a": 7.589, "b": 7.719, "c": 9.598, "beta": 111.56}, "sites": [["Ca", "2a", 0, 0, 0], ["Mn", "2b", 0.5, 0, 0], ["Mn", "4e", 0.3071, 0.1198, 0.4682], ["P", "4e", 0.1002, 0.0705, 0.706], ["P", "4e", 0.3707, 0.7054, 0.1898], ["O", "4e", 0.097, 0.5297, 0.799], ["O", "4e", 0.119, 0.1992, 0.5934], ["O", "4e", 0.1735, 0.6142, 0.1724], ["O", "4e", 0.2257, 0.1188, 0.8685], ["O", "4e", 0.3149, 0.6246, 0.6062], ["O", "4e", 0.4655, 0.5845, 0.113], ["O", "4e", 0.4802, 0.7173, 0.3573]], "relaxed_in": "r²SCAN+U (U = 1.7 eV on Mn)", "starting_structure": "a calculated one from the Materials Project"}, "ground_state": {"method": "r²SCAN+U", "program": "our DFT code", "energy_above_hull_meV_per_atom": 10, "magnetic_order": "ferrimagnetic", "kind_of_order_is_decided_in_this_method": false}, "notes_on_the_results": {"notes": ["What a shell has below the lowest energy that is counted, as in the 2s bands of N, O and F, is left out, so its count can be short. That limit may run through a band here, so the marks and centres of P 3p may depend on it.", "The rest of the states lies in shells that aren't named, such as most elements' outer s, or in no orbital, as between the atoms. At the conduction-band bottom it is so large that the named shells are a poor description. Most metals' empty p shells aren't projected on, so their neighbours' counts and shares take in part of that weight.", "The remaining notes are on the crystal's structure and ground state.", "The magnetic order is undecided, since the lowest states are too close to rank with confidence.", "The gap depends on the order: in r²SCAN+U and on the same k-points, another state, with opposed spins and no net moment, has a gap that is 0.08 eV wider."]}, "run_times": {"this_property": ["Our DFT code, r²SCAN+U single point with density of states, 2 runs (44 atoms, 48 k-points, 392-point k-mesh for the density of states, spin-polarised): 14 to 17 min each on 16 vCPUs (AMD EPYC).", "Of these, the runs added for the analysis of the shells (methods run: r²SCAN+U) used 3.7 vCPU-hours.", "Of these, the runs added for the analysis of the band edges (methods run: r²SCAN+U) used 4.5 vCPU-hours.", "A calculation may also rest on runs that weren't added for it."]}}